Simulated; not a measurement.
{"formula": "IrAl3", "space_group": "P6_3/mmc", "property": "phonon-limited electrical resistivity", "method": {"name": "Harmonic phonons and their coupling to the electrons by linear response in r²SCAN, without spin–orbit coupling, and then the Boltzmann equation, whose result our own script scales to the converged plasma energy", "program": "dft", "known_error": "In our tests it gave 0.35 to 1.6 times the measured resistivities of 37 compounds, and typically 0.85 times."}, "notes": ["The mesh of phonons stands for a supercell 13 Å wide. The electrons' smearing of 0.4 eV, with which the phonons were calculated, can hide a weak charge-density wave. For the sums over the Fermi surface, the phonons and their coupling were interpolated onto a much denser mesh.", "The resistivity that is given without an axis is the inverse of the conductivity's mean over directions, the mean free path is a mean too, and the plasma energy a root mean square.", "Spin–orbit coupling is left out, which may matter with Ir.", "In our tests on 20 superconductors, λ in r²SCAN was typically 1.5 times the value inferred from experiment."], "caution": "Some of these results are doubtful; see the notes after them.", "structure": {"cell": {"a": 4.271, "c": 7.744}, "sites": [["Ir", "2c", "1/3", "2/3", 0.25], ["Al", "2b", 0, 0, 0.25], ["Al", "4f", "1/3", "2/3", 0.5798]], "relaxed_in": "r²SCAN", "starting_structure": "a calculated one from the Materials Project"}, "values": {"resistivity_300K_microohm_cm": 26, "resistivity_by_axis_300K_microohm_cm": {"a": 24, "c": 31}, "resistivity_rise_300K_percent_per_K": 0.37, "resistivity_77K_microohm_cm": 4.1, "resistivity_of_8nm_wire_along_best_of_three_axes_300K_microohm_cm": 74, "current_weighted_mean_free_path_300K_nm": 20, "drude_lifetime_300K_fs": 16, "electronic_thermal_conductivity_by_wiedemann_franz_300K_W_per_m_K": 28, "plasma_energy_eV": 3.4, "plasma_energy_by_axis_eV": {"a": 3.3, "c": 3.6}, "root_mean_square_fermi_speed_1e6_m_per_s": 0.54, "states_of_both_spins_at_fermi_level_per_eV_per_atom": 0.23, "electron_phonon_coupling_lambda": 0.59, "transport_electron_phonon_coupling": 0.36, "phonon_energy_below_which_half_of_the_transport_coupling_lies_meV": 14, "phonon_energy_below_which_half_of_the_resistivity_at_77K_lies_meV": 12}, "ground_state": {"method": "r²SCAN", "program": "dft", "energy_above_hull_meV_per_atom": 0, "magnetic_order": "none"}, "notes_on_the_results": {"notes": ["A separate calculation in PBEsol, with spin–orbit coupling, found an imaginary harmonic phonon, of 3.5i meV. That instability is slight enough to be an error of the meshes or the functional, but it makes these values less sure.", "In μΩ cm, the resistivity is 1207 times the transport coupling, λ_tr, over the square of the plasma energy in eV, times 0.94 for how fully 300 K excites the phonons, and times 0.74 for the rest: the current favours the states that scatter least, and the bands change within kT of the Fermi level. The rise with temperature and the value at 77 K are by Ziman's formula, which at 77 K lay 10 to 80% above the full Boltzmann equation in our tests.", "The wire is a square one along c, the best of three directions at right angles, whose walls scatter every electron diffusely. Wires in other directions may differ: in our two tests on cubic metals, they gave up to 7% more in NiAl, and about twice as much in ReO₃.", "The mean free path isn't scaled to the converged plasma energy, and its convergence with the mesh for the Fermi surface wasn't checked. With an eighth of the points on the mesh for the Fermi surface, the resistivity comes out 2% higher, and changes by up to 2% along single directions, and the wire's differs by 4%. The full mesh's density of states is within 3% of the converged one. The phonons' own mesh wasn't refined. At q = (0.5, 0, 0) and q = (0.5, 0, 0.5) in the reciprocal axes of the cell that is given, where a distortion would double the primitive cell, the phonons are merely interpolated, so an instability there could be missed."]}, "run_times": {"this_property": ["r²SCAN single point, 2 runs (8 atoms): 5 s (81 k-points) and 10 s (1,008 k-points) on 4 vCPUs (AMD EPYC).", "r²SCAN relaxation (8 atoms, 405 k-points, 2 steps): 8 s on 4 vCPUs (AMD EPYC).", "r²SCAN DFPT electron–phonon coupling with its ground state, Boltzmann resistivity and Eliashberg equations (8 atoms, 486 k-points, 18-point q-mesh, 9,216-point fine k- and q-mesh): 18 min on 60 vCPUs (AMD EPYC).", "Together these used 18 vCPU-hours."]}}